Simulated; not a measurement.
{"formula": "Ca2RhIr3P4", "space_group": "P-4m2", "property": "band gap", "method": {"name": "HSE06, without phonons or spin–orbit coupling, but for the values that name the coupling", "program": "dft", "known_error": "In our tests HSE06 closed several narrow gaps, of up to 0.3 eV, and an optical one of 0.75 eV. A zero can also be false where the real crystal has a lower symmetry."}, "values": {"band_gap_eV": 0.0, "band_gap_with_spin_orbit_eV": 0.0}, "structure": {"cell": {"a": 4.117, "c": 9.52}, "sites": [["Ca", "2g", 0, 0.5, 0.2596], ["Rh", "1a", 0, 0, 0], ["Ir", "1b", 0.5, 0.5, 0], ["Ir", "2g", 0, 0.5, 0.6171], ["P", "1c", 0.5, 0.5, 0.5], ["P", "1d", 0, 0, 0.5], ["P", "2g", 0, 0.5, 0.8631]], "relaxed_in": "r²SCAN", "starting_structure": "a calculated one from the Alexandria database"}, "ground_state": {"method": "r²SCAN", "program": "dft", "energy_above_hull_meV_per_atom": 77, "band_gap_eV": 0.0, "band_gap_with_spin_orbit_eV": 0.0, "magnetic_order": "none"}, "notes_on_the_results": {"notes": ["When HSE06 is made self-consistent with spin–orbit coupling, there is still no gap."]}, "run_times": {"this_property": ["HSE06 single point with band energies (10 atoms, 147 k-points, bands at 7 k-points): 29 s on 16 vCPUs (AMD EPYC).", "r²SCAN+SOC single point with band energies (10 atoms, 192 k-points, with a search for the band edges over many further k-points): 21 s on 16 vCPUs (AMD EPYC).", "HSE06+SOC single point with band energies (10 atoms, 147 k-points, bands at 3 k-points): 2.5 min on 32 vCPUs (AMD EPYC).", "Together these used 94 vCPU-minutes."]}}